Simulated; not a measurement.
{"formula": "Sr3PdAl3Si2", "space_group": "P-62m", "property": "relaxed structure and formation energy", "method": {"name": "r²SCAN", "program": "dft", "known_error": "On alloys and other crystals with few anions or none in our tests, it missed measured formation enthalpies by 0.05 eV per atom and volumes by 1.5% on average. Its competing phases and elements may have used any of our builds. Put on one zero, their energies agreed within 0.13 meV per atom in nine of ten, but about one magnetic run in fifty ended in another state."}, "notes": ["A learned potential took the relaxation's first steps, and DFT finished it. No distortion of lower symmetry was looked for, except any that an order of spins or orbitals brings, so the crystal may be unstable against one.", "The hull is built from a list of measured and predicted phases of these elements, in the same method. Most of those were relaxed by a learned potential and then loosely by DFT, which in a few left the potential's cell as it was.", "In our tests the cohesive energies of 22 transition metals missed by 0.4 eV per atom on average, and a compound carries its elements' errors in proportion.", "The states at the Fermi level are averaged over about 0.1 eV.", "The formation energy is relative to fcc Sr (ferromagnetic in r²SCAN, unlike the real metal; the moments lower that metal by about 8 meV per Sr atom), fcc Pd (ferromagnetic in r²SCAN, unlike the real metal; the moments lower that metal by about 10 meV per Pd atom), fcc Al and diamond Si.", "Our list of phases has no other structure of this formula, so none was compared."], "structure": {"cell": {"a": 7.139, "c": 4.613}, "sites": [["Sr", "3f", 0.4238, 0, 0], ["Pd", "1a", 0, 0, 0], ["Al", "3g", 0.7704, 0, 0.5], ["Si", "2d", "1/3", "2/3", 0.5]], "relaxed_in": "r²SCAN", "before_relaxation": {"source": "a calculated one from the Alexandria database", "space_group": "P-62m", "cell": {"a": 7.158, "c": 4.621}, "sites": [["Sr", "3f", 0.4245, 0, 0], ["Pd", "1a", 0, 0, 0], ["Al", "3g", 0.7692, 0, 0.5], ["Si", "2d", "1/3", "2/3", 0.5]]}}, "values": {"formation_energy_eV_per_atom": -0.466, "energy_above_hull_meV_per_atom": 116, "cohesive_energy_eV_per_atom": 3.75, "band_gap_eV": 0.0, "states_at_fermi_level_per_eV_per_atom": 0.4, "unenhanced_sommerfeld_coefficient_mJ_per_K2_per_mol_of_atoms": 0.94, "density_g_per_cm3": 4.13, "volume_Å3_per_atom": 22.62, "magnetic_order": "none", "dimensions_of_bonding": 3, "is_polar": false, "nearest_neighbours_Å": {"Al–Si": 2.82, "Pd–Al": 2.83, "Sr–Pd": 3.03}, "neighbours": {"Sr": "1 Pd at 3.03 Å, 4 Si at 3.14 Å, 6 Al (2 at 3.38 and 4 at 3.49 Å) and 4 Sr at 3.69 Å", "Pd": "6 Al at 2.83 Å and 3 Sr at 3.03 Å", "Al": "2 Si at 2.82 Å, 2 Pd at 2.83 Å, 2 Al at 2.84 Å and 6 Sr (2 at 3.38 and 4 at 3.49 Å)", "Si": "3 Al at 2.82 Å and 6 Sr at 3.14 Å"}, "lowest_mixture_of_other_formulas": [{"formula": "Sr3Al2Si2", "space_group": "Immm", "share_of_atoms": 0.778, "formation_energy_eV_per_atom": -0.483, "structure_is_from": "the Materials Project"}, {"formula": "PdAl", "space_group": "P2_13", "share_of_atoms": 0.222, "formation_energy_eV_per_atom": -0.926, "structure_is_from": "the Materials Project"}], "energy_above_that_mixture_meV_per_atom": 116}, "notes_on_the_results": {"notes": ["No moments survive from a start with parallel spins."]}, "run_times": {"relaxation_and_ground_state": ["The learned potential PET-MAD, first guess at the structure, which DFT may not use (9 atoms): 19 s on 4 vCPUs (AMD EPYC).", "r²SCAN single point, 4 runs (9 atoms): from 5 s (200 k-points, light settings) to 36 s (539 k-points) on 4 vCPUs, summing to 61 s.", "r²SCAN relaxation (9 atoms, 216 k-points, 5 steps): 47 s on 4 vCPUs (Intel Xeon).", "r²SCAN single point with band energies (9 atoms, 324 k-points, bands at 108 k-points): 15 s on 16 vCPUs (Intel Xeon).", "Together these used 12 vCPU-minutes."]}}